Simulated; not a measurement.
{"formula": "U2SeS", "space_group": "R-3m", "property": "Bader charges", "method": {"name": "r²SCAN, with Bader's analysis of the density", "program": "our DFT code", "known_error": "In our tests on over 100 crystals, our DFT code's and VASP's mean charges of an element differed by 0.01 e in the median, and by about 0.3 e at most, in perchlorates, where our DFT code's match a calculation with all the electrons."}, "notes": ["A Bader charge is not an oxidation state: in a salt it's usually smaller, and in an alloy it also counts how the atoms share the space.", "Our own script averages the atoms' charges, and gives any maximum of the density on a bond between two like atoms of a non-metal or metalloid to those atoms.", "Electrons between the atoms, as in an electride, count as an atom's unless the density has a maximum there.", "The values leave out spin–orbit coupling.", "The remaining notes are on the crystal's structure and ground state.", "A partly filled 5f shell has several states in r²SCAN, and a calculation can end in one that is up to 0.1 eV per atom above the lowest, with another gap and another ranking of the magnetic orders. In our tests, r²SCAN's volumes for metals with moments on uranium ran from 4% too small to 7% too large.", "DFT can miss strong correlation in the 5f bands of uranium, so the real states at the Fermi level may be quite different.", "r²SCAN can give a metal moments that are too large, or that the real one lacks, and can choose the wrong order."], "caution": "The crystal's structure or ground state is in some doubt; see the notes after the results.", "structure": {"cell": {"a": 3.962, "c": 20.914}, "sites": [["U", "6c", 0, 0, 0.2439], ["Se", "3a", 0, 0, 0], ["S", "3b", 0, 0, 0.5]], "relaxed_in": "r²SCAN", "starting_structure": "a calculated one from the Alexandria database"}, "values": {"mean_charges_e": {"U": 1.53, "Se": -1.43, "S": -1.63}, "mean_basin_volumes_Å3": {"U": 22.2, "Se": 27.2, "S": 23.1}}, "ground_state": {"method": "r²SCAN", "program": "our DFT code", "energy_above_hull_meV_per_atom": 4, "magnetic_order": "antiferromagnetic"}, "notes_on_the_results": {"notes": ["The remaining notes are on the crystal's structure and ground state.", "Learned potentials relaxed some other structures of this formula and put them higher, and DFT didn't calculate them, so one may still be lower.", "The ground state's moments on uranium are the spins alone, without the orbital moments that spin–orbit coupling brings. The real moments on uranium, and their order, may be quite different, and in many such metals they vanish.", "A distortion to a lower symmetry strains the crystal by up to 0.5%, which is averaged out in the structure that is given."]}, "run_times": {"this_property": ["Our DFT code, r²SCAN single point with Bader charges (8 atoms, 490 k-points, spin-polarised): 3.6 min on 16 vCPUs (Intel Xeon)."]}}